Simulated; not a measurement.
{"formula": "Sb(SeO3)2", "space_group": "R3", "property": "relaxed structure and formation energy", "method": {"name": "r²SCAN+rVV10", "program": "dft", "known_error": "On layered crystals in our tests, it missed measured formation enthalpies by 0.08 eV per atom and volumes by 1.9% on average. Its competing phases and elements may have used any of our builds. Put on one zero, their energies agreed within 0.13 meV per atom in nine of ten, but about one magnetic run in fifty ended in another state."}, "notes": ["A learned potential took the relaxation's first steps, and DFT finished it. No distortion of lower symmetry was looked for, except any that an order of spins or orbitals brings, so the crystal may be unstable against one.", "The values with spin–orbit coupling rest on a further run, with no atom moved. All the others leave it out.", "The hull is built from a list of measured and predicted phases of these elements, in the same method. Most of those were relaxed by a learned potential and then loosely by DFT, which in a few left the potential's cell as it was.", "The states at the Fermi level are averaged over about 0.1 eV.", "A label such as Se1 counts that element's sites, in the structure's order.", "The formation energy is relative to rhombohedral Sb, trigonal Se and O₂ molecules.", "Our list of phases has no other structure of this formula, so none was compared."], "values": {"formation_energy_eV_per_atom": -0.899, "energy_above_hull_meV_per_atom": 127, "cohesive_energy_eV_per_atom": 3.71, "band_gap_eV": 0.0, "states_at_fermi_level_per_eV_per_atom": 0.24, "unenhanced_sommerfeld_coefficient_mJ_per_K2_per_mol_of_atoms": 0.55, "density_g_per_cm3": 4.65, "volume_Å3_per_atom": 14.89, "magnetic_order": "none", "formation_energy_with_spin_orbit_eV_per_atom": -0.892, "band_gap_with_spin_orbit_eV": 0.0, "states_at_fermi_level_with_spin_orbit_per_eV_per_atom": 0.24, "dimensions_of_bonding": 2, "is_polar": true, "nearest_neighbours_Å": {"Se–O": 1.71, "Sb–O": 2.12}, "neighbours": {"Sb": "6 O at 2.12 Å [SbO₆ octahedron, angles 86 to 99°]", "Se1": "3 O at 1.71 Å [SeO₃ trigonal pyramid]", "Se2": "3 O at 1.71 Å [SeO₃ trigonal pyramid]", "O1": "1 Se at 1.71 Å and 1 Sb at 2.12 Å (Se–O–Sb 133°)", "O2": "1 Se at 1.71 Å and 1 Sb at 2.12 Å (Se–O–Sb 133°)"}, "lowest_mixture_of_other_formulas": [{"formula": "SeO2", "space_group": "P4_2/mbc", "share_of_atoms": 0.667, "formation_energy_eV_per_atom": -0.753, "structure_is_from": "the Materials Project"}, {"formula": "SbO2", "space_group": "C2/c", "share_of_atoms": 0.333, "formation_energy_eV_per_atom": -1.571, "structure_is_from": "the Materials Project"}], "energy_above_that_mixture_meV_per_atom": 127}, "structure": {"cell": {"a": 4.98, "c": 18.724}, "sites": [["Sb", "3a", 0, 0, 0], ["Se", "3a", 0, 0, 0.2253], ["Se", "3a", 0, 0, 0.4419], ["O", "9b", 0.028, 0.6807, 0.9302], ["O", "9b", 0.0287, 0.3475, 0.0701]], "relaxed_in": "r²SCAN+rVV10", "before_relaxation": {"source": "a calculated one from the Alexandria database", "space_group": "R3", "cell": {"a": 5.139, "c": 20.112}, "sites": [["Sb", "3a", 0, 0, 0], ["Se", "3a", 0, 0, 0.2324], ["Se", "3a", 0, 0, 0.4348], ["O", "9b", 0.036, 0.6914, 0.9335], ["O", "9b", 0.0374, 0.3434, 0.0672]]}}, "notes_on_the_results": {"notes": ["Through its 6 O, Sb shares corners with 6 Se. Through its 3 O, each Se shares corners with 3 Sb.", "The strongest bonds, judged by their lengths, form layers, and the shortest contact between those is Se–O at 3.35 Å.", "No lower state came from starting with parallel or opposed spins."]}, "run_times": {"relaxation_and_ground_state": ["The learned potential PET-MAD, first guess at the structure, which DFT may not use (9 atoms): 14 s on 4 vCPUs (AMD EPYC).", "r²SCAN+rVV10 single point, 5 runs (9 atoms): from 6 s (196 k-points, light settings) to 13 s (196 k-points, spin-polarised, light settings) on 4 vCPUs (AMD EPYC), summing to 50 s.", "r²SCAN+rVV10 single point, 3 runs (18 atoms, spin-polarised, light settings): from 8 s (98 k-points) to 19 s (100 k-points) on 16 vCPUs (AMD EPYC), summing to 43 s.", "r²SCAN+rVV10 relaxation, 2 runs (9 atoms): 11 s (700 k-points, 2 steps) and 16 s (320 k-points, 8 steps) on 16 vCPUs (AMD EPYC).", "r²SCAN+rVV10 single point with band energies (9 atoms, 320 k-points, bands at 266 k-points): 9 s on 16 vCPUs (AMD EPYC).", "r²SCAN+rVV10 single point with density of states (9 atoms, 196 k-points, 1,568-point k-mesh for the density of states): 9 s on 16 vCPUs (AMD EPYC).", "r²SCAN+rVV10+SOC single point with density of states (9 atoms, 196 k-points, 1,568-point k-mesh for the density of states): 27 s on 16 vCPUs (AMD EPYC).", "Together these used 35 vCPU-minutes."]}}